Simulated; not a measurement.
{"formula": "NbPd6Cu", "space_group": "P4/mmm", "property": "electric field gradients and quadrupole couplings", "method": {"name": "r²SCAN", "program": "our DFT code", "known_error": "In our tests on 74 crystals, 83 quadrupole couplings of various elements lay typically 10% from the measured ones, and within 25% four times in five, though small ones can be far off."}, "notes": ["The gradients are for atoms at rest. Vzz is the tensor's principal value of largest size. A coupling is the size of eQVzz/h, for the isotope's tabulated quadrupole moment Q (Stone, IAEA, INDC(NDS)-0833, 2021). A site's number counts its element's sites in the structure's order."], "caution": "Some of these results are doubtful; see the notes after them.", "structure": {"cell": {"a": 5.539, "c": 3.845}, "sites": [["Nb", "1a", 0, 0, 0], ["Pd", "2f", 0, 0.5, 0], ["Pd", "4k", 0.2492, 0.2492, 0.5], ["Cu", "1c", 0.5, 0.5, 0]], "relaxed_in": "r²SCAN", "starting_structure": "a guess, made by putting other elements into another crystal's structure, and relaxing or resizing it with learned potentials"}, "values": {"sites": {"Nb": {"Vzz_1e21_V_per_m2": -3.97, "asymmetry": 0.0, "isotope": "93Nb", "quadrupole_coupling_size_MHz": 30.7, "highest_NQR_line_MHz": 5.12}, "Pd1": {"Vzz_1e21_V_per_m2": 9.88, "asymmetry": 0.15, "isotope": "105Pd", "quadrupole_coupling_size_MHz": 158, "highest_NQR_line_MHz": 47.1}, "Pd2": {"Vzz_1e21_V_per_m2": -6.36, "asymmetry": 0.16, "isotope": "105Pd", "quadrupole_coupling_size_MHz": 102, "highest_NQR_line_MHz": 30.3}, "Cu": {"Vzz_1e21_V_per_m2": 0.83, "asymmetry": 0.0, "Vzz_axis": "along c", "isotope": "63Cu", "quadrupole_coupling_size_MHz": 4.39, "highest_NQR_line_MHz": 2.2}}}, "ground_state": {"method": "r²SCAN", "program": "our DFT code", "energy_above_hull_meV_per_atom": 0, "magnetic_order": "none"}, "notes_on_the_results": {"notes": ["By Löwdin's projections, Cu's d orbitals hold 9.79 electrons, and dxy + dx²−y² − (dxz + dyz)/2 − dz² is −0.01, with z along the axis of Vzz. These counts move charge from anions to cations, so they compare only between sites with like neighbours, and to about 0.03 electron. A positive imbalance makes Vzz more positive, but uneven p orbitals, which aren't counted, often outweigh it.", "The gradient at Pd1 and Pd2 is what is left of large parts that cancel. In our repeats of gradients over 0.3 × 10²¹ V/m² that passed our other checks, our DFT code's and VASP's sizes differed by over a quarter at 3 of 36 sites of Pd and 12 of 55 of Pt.", "At Nb, Pd1 and Pd2, a coarser mesh of k-points may change the gradient by up to a quarter, or by 0.04 × 10²¹ V/m² where it is small."]}, "run_times": {"this_property": ["Our DFT code, r²SCAN single point with electric field gradients (8 atoms, 3,328 k-points): 41 s on 16 vCPUs (Intel Xeon).", "Our DFT code, r²SCAN single point with electric field gradients (8 atoms, 1,536 k-points): 68 s on 4 vCPUs (Intel Xeon).", "Our DFT code, r²SCAN single point (8 atoms, 784 k-points): 57 s on 4 vCPUs (Intel Xeon).", "Together these used 19 vCPU-minutes."]}}